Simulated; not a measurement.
{"formula": "HgCd2Te3", "space_group": "Cmc2_1", "property": "point defect", "of": {"defect": "Hg vacancy"}, "method": {"name": "r²SCAN+rVV10 supercell at one k-point, searched from several starting structures in PBEsol, corrected for its size, and set against HSE06's band edges", "program": "VASP 6.6.1, with our DFT code for the band edges and the permittivity, and pydefect 0.10.1 for the correction"}, "notes": ["Charges from +4 to −2 were calculated, in a supercell of 48 atoms whose images lie 11.0 Å apart. There, at one mean-value k-point, away from Γ, VASP relaxed 31 defect structures with PBEsol, and then, with r²SCAN+rVV10, the best at each charge that the defect held. A relaxation stops, often at its first step in the second functional, once it is predicted to gain under 4 meV more in the first or 8 meV in the second, and that gain is counted. One that runs out of steps may have up to 50 meV left. The size correction (after Kumagai and Oba) uses a static permittivity of 12.5 to 13.5 by axis.", "At a charge of 0 or above, the vacancy's holes can bond the anions around it in many ways. So further starting structures brought those anions together, or moved one towards the empty site. The most promising new structures, if any, were also relaxed in r²SCAN+rVV10, and count where it finds them clearly lower. A still lower one isn't ruled out.", "The remaining notes are on the crystal's structure and ground state.", "The ground state's two gaps alone don't show whether spin–orbit coupling has inverted the bands.", "Without spin–orbit coupling, a narrow gap in r²SCAN+rVV10 of a compound of Sb, Te, Hg or Tl can be too wide as well as too narrow.", "With spin–orbit coupling a gap in r²SCAN+rVV10 is usually too narrow, unless the bands are inverted, so it needn't be nearer the real one than the gap without."], "caution": "Some of these results are doubtful; see the notes after them.", "values": {"host_band_gap_eV": 1.06, "stable_charges": [0, -1, -2], "transition_levels": [{"charges": "0/-1", "above_valence_band_eV": 0.21, "below_conduction_band_eV": 0.85}, {"charges": "-1/-2", "above_valence_band_eV": 0.23, "below_conduction_band_eV": 0.84}], "formation_energy_with_fermi_level_at_valence_band_top_eV": {"+3": 2.1, "+2": 1.77, "+1": 2.5, "0": 1.73, "-1": 1.93, "-2": 2.16}, "formation_energy_with_fermi_level_in_mid_gap_eV": 1.09, "growth_for_these_energies": {"favours_the_defect": "most", "chemical_potentials_from_elements_at_0_K_eV": {"Hg": -0.32}, "in_equilibrium_with": ["the phases into which the crystal would decompose, in its place", "elemental Te", "solid HgTe from the Materials Project"]}, "opposite_growth": {"chemical_potentials_from_elements_at_0_K_eV": {"Hg": 0.0}, "in_equilibrium_with": ["the phases into which the crystal would decompose, in its place", "elemental Hg"], "adds_to_formation_energy_eV": 0.32}, "unpaired_electrons": {"0": 0, "-1": 1, "-2": 0}}, "structure": {"cell": {"a": 13.802, "b": 7.971, "c": 7.563}, "sites": [["Hg", "4a", 0, 0.1668, 0], ["Cd", "8b", 0.1669, 0.3333, 0.4988], ["Te", "4a", 0, 0.167, 0.374], ["Te", "8b", 0.1669, 0.3338, 0.8723]], "relaxed_in": "r²SCAN+rVV10", "starting_structure": "a calculated one from the Open Quantum Materials Database"}, "ground_state": {"method": "r²SCAN+rVV10", "program": "our DFT code", "energy_above_hull_meV_per_atom": 8, "magnetic_order": "none"}, "notes_on_the_results": {"notes": ["Aligned by the mean electrostatic potential, HSE06's valence-band top lies 0.21 eV below r²SCAN+rVV10's, and its conduction-band bottom 0.20 eV above r²SCAN+rVV10's, whose gap is 0.65 eV with the supercell's settings. These values leave out spin–orbit coupling, which narrows the ground state's gap by 0.25 eV. Unless it is said below, a deep level stays put while those edges move, so its depth changes by that edge's shift.", "No positive state was found to be stable in the gap (though the crossing (+2/0) lies only 0.02 eV inside the valence band). At a charge of −1 the hole has a wide orbital made of the band's own states, so that hole's energy is counted from the valence-band top, and moves with it from r²SCAN to HSE06.", "At a charge of −2, its 4 nearest Te (at first 2.83 Å away) move about 0.3 Å inwards. At a charge of −1, with one unpaired electron, its 4 nearest Te (at first 2.83 Å away) move about 0.3 Å inwards. At a charge of 0, its 4 nearest Te (at first 2.83 Å away) move by 0.2 to 0.7 Å inwards, and two Te have formed a bond of 2.84 Å.", "At a charge of +2 it or the atoms near it can rearrange, but the best such structure that was found misses being stable by 0.04 eV where it comes nearest: one Te atom nearby moves 3.5 Å, into the empty site, and then has 3 Te at 2.93 Å.", "These energies put the crystal 8 meV per atom above its competing phases of other formulas, which is within the functional's error, so it is taken as level with them, which narrows the chemical potentials' range or fixes them.", "The following capture's numbers are only for information, and aren't settled, since a carrier has a wide orbital, which so small a cell confines. At a charge of −1 the defect can capture an electron from the conduction-band bottom, which frees 0.84 eV. The atoms then move, by 1.2 amu^½ Å in mass-weighted distance, and give 0.07 eV to phonons, so the emission peaks at 0.77 eV. Of that relaxation, 0.05 eV is the correction for the cell's size, mostly for the ions' polarisation beyond it. The motion and its forces are only those within the cell. They relax too little within the cell for the phonons' energy to be told from noise, but by a classical estimate the band is 0.14 eV wide at half its height at 300 K. As it came, that energy is 14 meV, for a Huang–Rhys factor of 5.2, which is only for information. The two states' parabolas cross 2.1 eV up, which is the classical barrier to capture without light. Any error in HSE06's gap passes into these energies.", "With the Fermi level at the valence-band top, the formation energy is 2.73 eV at a charge of +4. By these runs that charge is never stable, and in a larger cell the defect may not keep it.", "The charge −1 is stable by only 0.01 eV, which is within this method's error, so it may not be stable at all. Only the nearest neighbours are listed, so longer bonds may be left out.", "Another form of this crystal is 4 meV per atom lower, so this one may be unstable to a distortion that this supercell can't hold."], "on_the_method": {"known_error": "This sort of defect wasn't checked systematically, but donors' levels deeper than 0.1 eV were 0.4 eV from measured ones on average, and anion vacancies' 0.6 eV; formation energies were 0.5 eV off for Schottky and Frenkel pairs, nearly all in halides, and a like calculation of neutral oxygen vacancies was 0.8 eV off."}}, "run_times": {"this_property": ["Our DFT code, r²SCAN single point, 2 runs (12 atoms): 16 s (3×3×3 k-mesh) and 32 s (90 k-points) on 4 vCPUs (AMD EPYC).", "Our DFT code, r²SCAN single point with band energies (12 atoms, 60 k-points, bands at 70 k-points): 29 s on 16 vCPUs (AMD EPYC).", "Our DFT code, r²SCAN single point with band energies (12 atoms, 60 k-points, bands at 4 k-points): 26 s on 4 vCPUs (AMD EPYC).", "Our DFT code, HSE06 single point (12 atoms, 36 k-points): 2.9 min on 16 vCPUs (AMD EPYC).", "Our DFT code, r²SCAN single point with band energies (12 atoms, 60 k-points, bands at 4 k-points): 28 s on 4 vCPUs (AMD EPYC).", "Our DFT code, r²SCAN DFPT Γ-point phonons, permittivity and Born charges with their ground state (12 atoms, 90 k-points, further k-points of its own for the field's response): 3.2 min on 16 vCPUs (AMD EPYC).", "pydefect, finite-size charge corrections, 30 runs: 2 to 3 s each on 4 vCPUs, summing to 70 s.", "Its runs, timed or not, include those on the perfect crystal, and any on an element, but not those behind its hull of competing phases."]}}